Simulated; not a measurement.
{"material": "amorphous Hf₀.₆Mg₀.₄O₁.₆ on GaN", "family": "amorphous insulators on GaN and silicon carbide", "design": {"channel": "GaN", "host": "Hf", "guest": "Mg", "share": 0.4, "nitrogen": 0}, "what": "one periodic stack of amorphous Hf₀.₆Mg₀.₄O₁.₆ and GaN(0001), with two interfaces", "formula": "Ga120Hf27Mg18H18N120O81", "method": "Quenched from the melt with the learned potential PET-MAD, and partly relaxed in r²SCAN with the channel's inner planes held. The barriers use this stack's line-up, HSE06 edges for the channel, and dielectric-dependent PBE0 edges for the vibrating glass. The channel is two mirrored halves, whose backs are capped with hydrogen and face each other across a gap.", "check_against_measurements": {"summary": "Barriers for holes were compared with 18 photoemission values from three groups, mostly of simple oxides on GaN. A change of insulator within one group's values was 0.63 eV off, against 1.03 eV for predicting no change, but among the metal oxides alone it was hardly better than predicting no change. Barriers for electrons failed the same check (1.6 eV off, no better than no change), and oxynitrides, the interface's own dipole and the other properties are unchecked.", "properties": {"barrier for holes": {"bar": "missed, with an error in a change of 0.63 eV, where 0.5 was allowed and predicting no change gives 1.03", "least_change_taken_as_resolved": "0.65 eV"}}, "failed": {"barrier for electrons": "an error in a change of 1.63 eV, against a bar of 0.50 and 1.60 for predicting no change"}}, "known_limit": "Against 12 measured cases on GaN and SiC, ten of this method's conduction edges were within about 0.8 eV, as often high as low. MgO's was about 3 eV too low, and that of an oxide of Al and Ti 1.5 eV too high. So a change in the barrier for electrons between insulators was no better than predicting none.", "caveats": ["By our own rule, a cell is partly crystallised if its cations' strongest Bragg peak is over half a perfect crystal's. Glassy ones have 0.15 to 0.4 of it, and some lie between.", "The hybrid's gaps of these glasses can miss those of real films by about 2 eV either way. Silica's is 9.9 eV against a measured 8.9 (Afanas'ev and Stesmans, 2000), and MgO's barriers on GaN are 2.3 eV for holes and 0.1 for electrons, against a measured 1.2 and 2.8 (Supardan and colleagues, 2019)."], "against_photoemission": "This very pair wasn't compared. In the check's HfO₂ on GaN, the barrier for holes is 0.31 eV above the median of 2 series of measurements (whose values span 1.3 eV). This design may miss by another amount.", "quench_ps": 13.8, "partly_crystallised": false, "strongest_bragg_peak_of_the_cations": 0.42, "barriers_ev": {"electrons": 1.858, "holes": 1.226}, "r2scan_gap_at_one_k_point_ev": 2.224, "largest_force_left_ev_angstrom": 0.031, "structure_from_learned_potential": {"lattice_angstrom": [[9.567, 5.524, 0.0], [-9.567, 5.524, 0.0], [0.0, 0.0, 46.318]], "sites_fractional": [["Ga", 0.9981, 0.4907, 0.6051], ["Ga", 0.1626, 0.8257, 0.604], ["Ga", 0.9969, 0.9927, 0.6063], ["Ga", 0.1607, 0.3228, 0.6066], ["Ga", 0.3302, 0.6603, 0.5984], ["Ga", 0.3309, 0.1618, 0.6051], ["Ga", 0.5005, 0.4905, 0.608], ["Ga", 0.6675, 0.8281, 0.6078], ["Ga", 0.4988, 0.9949, 0.6057], ["Ga", 0.665, 0.327, 0.6053], ["Ga", 0.8313, 0.6573, 0.6056], ["Ga", 0.8282, 0.1578, 0.6096], ["N", 0.1647, 0.6603, 0.5901], ["N", 0.3324, 0.9941, 0.592], ["N", 0.1628, 0.1587, 0.5916], ["N", 0.3319, 0.4923, 0.5934], ["N", 0.5004, 0.8275, 0.5925], ["N", 0.4981, 0.3275, 0.5913], ["N", 0.6636, 0.6601, 0.5935], ["N", 0.8297, 0.9945, 0.5927], ["N", 0.6659, 0.1595, 0.5926], ["N", 0.833, 0.4943, 0.5912], ["N", 0.9955, 0.8262, 0.5917], ["N", 0.9945, 0.3217, 0.5929], ["Ga", 0.1649, 0.6659, 0.5482], ["Ga", 0.3336, 0.9999, 0.5497], ["Ga", 0.1658, 0.1651, 0.5498], ["Ga", 0.3334, 0.4967, 0.5495], ["Ga", 0.5022, 0.8345, 0.5492], ["Ga", 0.5, 0.3327, 0.5497], ["Ga", 0.6663, 0.666, 0.5505], ["Ga", 0.8332, 0.0002, 0.5505], ["Ga", 0.6678, 0.1663, 0.5502], ["Ga", 0.8332, 0.4995, 0.5495], ["Ga", 0.9988, 0.8328, 0.5496], ["Ga", 0.9986, 0.3307, 0.5504], ["N", 0.0, 0.5, 0.5359], ["N", 0.1667, 0.8333, 0.5359], ["N", 0.0, 0.0, 0.5359], ["N", 0.1667, 0.3333, 0.5359], ["N", 0.3333, 0.6667, 0.5359], ["N", 0.3333, 0.1667, 0.5359], ["N", 0.5, 0.5, 0.5359], ["N", 0.6667, 0.8333, 0.5359], ["N", 0.5, 0.0, 0.5359], ["N", 0.6667, 0.3333, 0.5359], ["N", 0.8333, 0.6667, 0.5359], ["N", 0.8333, 0.1667, 0.5359], ["Ga", 0.0, 0.5, 0.4936], ["Ga", 0.1667, 0.8333, 0.4936], ["Ga", 0.0, 0.0, 0.4936], ["Ga", 0.1667, 0.3333, 0.4936], ["Ga", 0.3333, 0.6667, 0.4936], ["Ga", 0.3333, 0.1667, 0.4936], ["Ga", 0.5, 0.5, 0.4936], ["Ga", 0.6667, 0.8333, 0.4936], ["Ga", 0.5, 0.0, 0.4936], ["Ga", 0.6667, 0.3333, 0.4936], ["Ga", 0.8333, 0.6667, 0.4936], ["Ga", 0.8333, 0.1667, 0.4936], ["N", 0.1667, 0.6667, 0.4798], ["N", 0.3333, 1.0, 0.4798], ["N", 0.1667, 0.1667, 0.4798], ["N", 0.3333, 0.5, 0.4798], ["N", 0.5, 0.8333, 0.4798], ["N", 0.5, 0.3333, 0.4798], ["N", 0.6667, 0.6667, 0.4798], ["N", 0.8333, 1.0, 0.4798], ["N", 0.6667, 0.1667, 0.4798], ["N", 0.8333, 0.5, 0.4798], ["N", 0.0, 0.8333, 0.4798], ["N", 1.0, 0.3333, 0.4798], ["Ga", 0.1667, 0.6667, 0.4375], ["Ga", 0.3333, 1.0, 0.4375], ["Ga", 0.1667, 0.1667, 0.4375], ["Ga", 0.3333, 0.5, 0.4375], ["Ga", 0.5, 0.8333, 0.4375], ["Ga", 0.5, 0.3333, 0.4375], ["Ga", 0.6667, 0.6667, 0.4375], ["Ga", 0.8333, 1.0, 0.4375], ["Ga", 0.6667, 0.1667, 0.4375], ["Ga", 0.8333, 0.5, 0.4375], ["Ga", 0.0, 0.8333, 0.4375], ["Ga", 1.0, 0.3333, 0.4375], ["N", 0.0, 0.5, 0.4237], ["N", 0.1667, 0.8333, 0.4237], ["N", 0.0, 0.0, 0.4237], ["N", 0.1667, 0.3333, 0.4237], ["N", 0.3333, 0.6667, 0.4237], ["N", 0.3333, 0.1667, 0.4237], ["N", 0.5, 0.5, 0.4237], ["N", 0.6667, 0.8333, 0.4237], ["N", 0.5, 0.0, 0.4237], ["N", 0.6667, 0.3333, 0.4237], ["N", 0.8333, 0.6667, 0.4237], ["N", 0.8333, 0.1667, 0.4237], ["Ga", 0.0, 0.5, 0.3815], ["Ga", 0.1667, 0.8333, 0.3815], ["Ga", 0.0, 0.0, 0.3815], ["Ga", 0.1667, 0.3333, 0.3815], ["Ga", 0.3333, 0.6667, 0.3815], ["Ga", 0.3333, 0.1667, 0.3815], ["Ga", 0.5, 0.5, 0.3815], ["Ga", 0.6667, 0.8333, 0.3815], ["Ga", 0.5, 0.0, 0.3815], ["Ga", 0.6667, 0.3333, 0.3815], ["Ga", 0.8333, 0.6667, 0.3815], ["Ga", 0.8333, 0.1667, 0.3815], ["N", 0.1667, 0.6667, 0.3677], ["N", 0.3333, 1.0, 0.3677], ["N", 0.1667, 0.1667, 0.3677], ["N", 0.3333, 0.5, 0.3677], ["N", 0.5, 0.8333, 0.3677], ["N", 0.5, 0.3333, 0.3677], ["N", 0.6667, 0.6667, 0.3677], ["N", 0.8333, 1.0, 0.3677], ["N", 0.6667, 0.1667, 0.3677], ["N", 0.8333, 0.5, 0.3677], ["N", 0.0, 0.8333, 0.3677], ["N", 1.0, 0.3333, 0.3677], ["H", 0.3333, 1.0, 0.3456], ["H", 0.1667, 0.1667, 0.3456], ["H", 0.3333, 0.5, 0.3456], ["H", 0.5, 0.8333, 0.3456], ["H", 0.6667, 0.6667, 0.3456], ["H", 0.6667, 0.1667, 0.3456], ["H", 0.8333, 0.5, 0.3456], ["H", 0.0, 0.8333, 0.3456], ["H", 1.0, 0.3333, 0.3456], ["Ga", 0.998, 0.503, 0.0025], ["Ga", 0.1667, 0.8376, 0.9999], ["Ga", 0.0015, 0.0034, 0.999], ["Ga", 0.1675, 0.3352, 0.0021], ["Ga", 0.3335, 0.6685, 0.999], ["Ga", 0.3338, 0.1678, 0.9999], ["Ga", 0.4986, 0.5008, 0.0002], ["Ga", 0.6674, 0.8344, 0.0005], ["Ga", 0.4987, 0.0007, 0.9978], ["Ga", 0.6666, 0.3332, 0.9979], ["Ga", 0.8309, 0.6683, 0.0009], ["Ga", 0.829, 0.1645, 0.0009], ["N", 0.1671, 0.6698, 0.0137], ["N", 0.3346, 0.0016, 0.0133], ["N", 0.1685, 0.1685, 0.0143], ["N", 0.3324, 0.5034, 0.014], ["N", 0.4996, 0.8356, 0.0128], ["N", 0.5003, 0.3336, 0.013], ["N", 0.6648, 0.6682, 0.0149], ["N", 0.8338, 0.0007, 0.014], ["N", 0.6626, 0.165, 0.0134], ["N", 0.8305, 0.5003, 0.0142], ["N", 0.0002, 0.8359, 0.0133], ["N", 0.9976, 0.3338, 0.0141], ["Ga", 0.1675, 0.6676, 0.056], ["Ga", 0.3341, 0.0004, 0.0557], ["Ga", 0.167, 0.1663, 0.0562], ["Ga", 0.3338, 0.5011, 0.0561], ["Ga", 0.5001, 0.8341, 0.0554], ["Ga", 0.5005, 0.3334, 0.0554], ["Ga", 0.6664, 0.6669, 0.0563], ["Ga", 0.8336, 0.9999, 0.056], ["Ga", 0.6656, 0.1664, 0.0556], ["Ga", 0.8321, 0.4996, 0.0561], ["Ga", 0.0001, 0.8338, 0.0557], ["Ga", 0.9995, 0.333, 0.0564], ["N", 0.0, 0.5, 0.0699], ["N", 0.1667, 0.8333, 0.0699], ["N", 0.0, 0.0, 0.0699], ["N", 0.1667, 0.3333, 0.0699], ["N", 0.3333, 0.6667, 0.0699], ["N", 0.3333, 0.1667, 0.0699], ["N", 0.5, 0.5, 0.0699], ["N", 0.6667, 0.8333, 0.0699], ["N", 0.5, 0.0, 0.0699], ["N", 0.6667, 0.3333, 0.0699], ["N", 0.8333, 0.6667, 0.0699], ["N", 0.8333, 0.1667, 0.0699], ["Ga", 0.0, 0.5, 0.1121], ["Ga", 0.1667, 0.8333, 0.1121], ["Ga", 0.0, 0.0, 0.1121], ["Ga", 0.1667, 0.3333, 0.1121], ["Ga", 0.3333, 0.6667, 0.1121], ["Ga", 0.3333, 0.1667, 0.1121], ["Ga", 0.5, 0.5, 0.1121], ["Ga", 0.6667, 0.8333, 0.1121], ["Ga", 0.5, 0.0, 0.1121], ["Ga", 0.6667, 0.3333, 0.1121], ["Ga", 0.8333, 0.6667, 0.1121], ["Ga", 0.8333, 0.1667, 0.1121], ["N", 0.1667, 0.6667, 0.126], ["N", 0.3333, 1.0, 0.126], ["N", 0.1667, 0.1667, 0.126], ["N", 0.3333, 0.5, 0.126], ["N", 0.5, 0.8333, 0.126], ["N", 0.5, 0.3333, 0.126], ["N", 0.6667, 0.6667, 0.126], ["N", 0.8333, 1.0, 0.126], ["N", 0.6667, 0.1667, 0.126], ["N", 0.8333, 0.5, 0.126], ["N", 0.0, 0.8333, 0.126], ["N", 1.0, 0.3333, 0.126], ["Ga", 0.1667, 0.6667, 0.1682], ["Ga", 0.3333, 1.0, 0.1682], ["Ga", 0.1667, 0.1667, 0.1682], ["Ga", 0.3333, 0.5, 0.1682], ["Ga", 0.5, 0.8333, 0.1682], ["Ga", 0.5, 0.3333, 0.1682], ["Ga", 0.6667, 0.6667, 0.1682], ["Ga", 0.8333, 1.0, 0.1682], ["Ga", 0.6667, 0.1667, 0.1682], ["Ga", 0.8333, 0.5, 0.1682], ["Ga", 0.0, 0.8333, 0.1682], ["Ga", 1.0, 0.3333, 0.1682], ["N", 0.0, 0.5, 0.182], ["N", 0.1667, 0.8333, 0.182], ["N", 0.0, 0.0, 0.182], ["N", 0.1667, 0.3333, 0.182], ["N", 0.3333, 0.6667, 0.182], ["N", 0.3333, 0.1667, 0.182], ["N", 0.5, 0.5, 0.182], ["N", 0.6667, 0.8333, 0.182], ["N", 0.5, 0.0, 0.182], ["N", 0.6667, 0.3333, 0.182], ["N", 0.8333, 0.6667, 0.182], ["N", 0.8333, 0.1667, 0.182], ["Ga", 0.0, 0.5, 0.2243], ["Ga", 0.1667, 0.8333, 0.2243], ["Ga", 0.0, 0.0, 0.2243], ["Ga", 0.1667, 0.3333, 0.2243], ["Ga", 0.3333, 0.6667, 0.2243], ["Ga", 0.3333, 0.1667, 0.2243], ["Ga", 0.5, 0.5, 0.2243], ["Ga", 0.6667, 0.8333, 0.2243], ["Ga", 0.5, 0.0, 0.2243], ["Ga", 0.6667, 0.3333, 0.2243], ["Ga", 0.8333, 0.6667, 0.2243], ["Ga", 0.8333, 0.1667, 0.2243], ["N", 0.1667, 0.6667, 0.2381], ["N", 0.3333, 1.0, 0.2381], ["N", 0.1667, 0.1667, 0.2381], ["N", 0.3333, 0.5, 0.2381], ["N", 0.5, 0.8333, 0.2381], ["N", 0.5, 0.3333, 0.2381], ["N", 0.6667, 0.6667, 0.2381], ["N", 0.8333, 1.0, 0.2381], ["N", 0.6667, 0.1667, 0.2381], ["N", 0.8333, 0.5, 0.2381], ["N", 0.0, 0.8333, 0.2381], ["N", 1.0, 0.3333, 0.2381], ["H", 0.3333, 1.0, 0.2601], ["H", 0.1667, 0.1667, 0.2601], ["H", 0.3333, 0.5, 0.2601], ["H", 0.5, 0.8333, 0.2601], ["H", 0.6667, 0.6667, 0.2601], ["H", 0.6667, 0.1667, 0.2601], ["H", 0.8333, 0.5, 0.2601], ["H", 0.0, 0.8333, 0.2601], ["H", 1.0, 0.3333, 0.2601], ["Mg", 0.9938, 0.1426, 0.6685], ["O", 0.364, 0.1096, 0.8029], ["O", 0.0121, 0.8219, 0.8633], ["O", 0.6293, 0.255, 0.812], ["Mg", 0.6973, 0.1582, 0.7777], ["O", 0.191, 0.4124, 0.8038], ["O", 0.5169, 0.6947, 0.9106], ["O", 0.8282, 0.167, 0.9606], ["O", 0.8502, 0.5148, 0.8592], ["O", 0.5008, 0.1575, 0.9082], ["Mg", 0.8198, 0.5053, 0.9412], ["Hf", 0.1303, 0.8362, 0.7233], ["O", 0.4338, 0.9268, 0.834], ["O", 0.7327, 0.9609, 0.8472], ["Hf", 0.6512, 0.6563, 0.9384], ["O", 0.3048, 0.0251, 0.861], ["Hf", 0.0157, 0.6469, 0.667], ["O", 0.9721, 0.9753, 0.6458], ["Hf", 0.5261, 0.6427, 0.7149], ["O", 0.6709, 0.8362, 0.96], ["O", 0.3242, 0.1517, 0.6448], ["O", 0.6825, 0.5205, 0.9117], ["O", 0.1048, 0.0721, 0.8196], ["Hf", 0.2178, 0.3277, 0.7334], ["O", 0.8592, 0.1928, 0.8047], ["Hf", 0.1771, 0.1868, 0.9354], ["O", 0.3304, 0.2271, 0.755], ["O", 0.0653, 0.1608, 0.763], ["O", 0.7784, 0.6073, 0.7903], ["O", 0.9992, 0.182, 0.9158], ["Hf", 0.3623, 0.5696, 0.7893], ["O", 0.6684, 0.7874, 0.746], ["Hf", 0.9682, 0.6454, 0.7896], ["O", 0.8533, 0.4914, 0.6935], ["Mg", 0.0185, 0.3404, 0.7808], ["Hf", 0.4549, 0.1341, 0.7212], ["O", 0.301, 0.8331, 0.9089], ["O", 0.8416, 0.9725, 0.6985], ["O", 0.3984, 0.5284, 0.7504], ["Hf", 0.516, 0.5086, 0.843], ["O", 0.6761, 0.336, 0.644], ["O", 0.5256, 0.8091, 0.7013], ["O", 0.6935, 0.1825, 0.8612], ["Hf", 0.168, 0.6806, 0.9373], ["O", 0.9798, 0.3377, 0.8574], ["O", 0.1608, 0.8151, 0.6432], ["Mg", 0.5782, 0.8864, 0.8189], ["O", 0.685, 0.3299, 0.959], ["O", 0.3079, 0.9649, 0.7525], ["O", 0.4915, 0.9769, 0.6462], ["Hf", 0.5019, 0.2899, 0.7851], ["O", 0.6842, 0.6699, 0.8597], ["Hf", 0.3225, 0.3067, 0.669], ["O", 0.3298, 0.69, 0.959], ["O", 0.9803, 0.09, 0.8641], ["Mg", 0.8418, 0.987, 0.9378], ["O", 0.4956, 0.0022, 0.9562], ["Mg", 0.6706, 0.8252, 0.8828], ["Mg", 0.5063, 0.3391, 0.9042], ["Hf", 0.1692, 0.0516, 0.7792], ["O", 0.0361, 0.924, 0.7478], ["O", 0.4667, 0.4373, 0.8021], ["O", 0.3579, 0.4592, 0.6998], ["O", 0.8095, 0.656, 0.9618], ["Mg", 0.1733, 0.462, 0.8427], ["O", 0.8402, 0.9204, 0.7893], ["Hf", 0.9964, 0.5004, 0.8813], ["O", 0.1831, 0.8448, 0.9594], ["O", 0.1505, 0.2047, 0.6991], ["O", 0.8137, 0.1285, 0.6503], ["O", 0.575, 0.0619, 0.7064], ["Hf", 0.6374, 0.9798, 0.6719], ["O", 0.3164, 0.1494, 0.9593], ["Hf", 0.9082, 0.0575, 0.8211], ["O", 0.6752, 0.6347, 0.6931], ["Mg", 0.5105, 0.8382, 0.9373], ["O", 0.4954, 0.4578, 0.6474], ["O", 0.0874, 0.4008, 0.7401], ["O", 0.0289, 0.5103, 0.6432], ["Mg", 0.3374, 0.5174, 0.9035], ["O", 0.0188, 0.6562, 0.749], ["O", 0.5942, 0.2388, 0.7542], ["Hf", 0.1232, 0.0199, 0.8649], ["O", 0.5066, 0.3332, 0.8591], ["Hf", 0.8396, 0.6715, 0.8833], ["O", 0.8103, 0.8108, 0.9089], ["O", 0.9507, 0.4646, 0.7984], ["Hf", 0.8402, 0.1489, 0.8814], ["O", 0.1638, 0.2978, 0.6458], ["O", 0.0021, 0.5091, 0.9613], ["O", 0.7022, 0.0022, 0.909], ["Hf", 0.5088, 0.1509, 0.8489], ["O", 0.978, 0.6293, 0.9117], ["O", 0.544, 0.958, 0.78], ["Mg", 0.7003, 0.7239, 0.7849], ["O", 0.33, 0.3398, 0.9119], ["O", 0.5407, 0.6935, 0.8116], ["Hf", 0.8359, 0.8199, 0.6718], ["Hf", 0.8777, 0.9861, 0.7445], ["O", 0.6698, 0.8329, 0.6485], ["O", 0.497, 0.2997, 0.6955], ["Hf", 0.3366, 0.0144, 0.9306], ["Mg", 0.2754, 0.8287, 0.8646], ["O", 0.4984, 0.5159, 0.9614], ["Mg", 0.6629, 0.1711, 0.9353], ["O", 0.8546, 0.3168, 0.9097], ["O", 0.1805, 0.04, 0.9087], ["O", 0.8313, 0.648, 0.6468], ["Mg", 0.0077, 0.5103, 0.7229], ["O", 0.133, 0.8481, 0.798], ["O", 0.1571, 0.3313, 0.9619], ["O", 0.2928, 0.7026, 0.7879], ["O", 0.3536, 0.5043, 0.8597], ["O", 0.1419, 0.6805, 0.7003], ["Hf", 0.6742, 0.4528, 0.6742], ["Hf", 0.9941, 0.3313, 0.9413], ["Mg", 0.8243, 0.3393, 0.8298], ["O", 0.0106, 0.0285, 0.9601], ["O", 0.1458, 0.5029, 0.9136], ["O", 0.1642, 0.6265, 0.8582], ["O", 0.7832, 0.0925, 0.7477], ["Mg", 0.3179, 0.9821, 0.6588], ["Hf", 0.3413, 0.8988, 0.7925], ["O", 0.2839, 0.9952, 0.6989], ["Mg", 0.5909, 0.9332, 0.7384], ["O", 0.9852, 0.8021, 0.6928]]}, "structure_after_r2scan": {"lattice_angstrom": [[9.567, 5.524, 0.0], [-9.567, 5.524, 0.0], [0.0, 0.0, 46.318]], "sites_fractional": [["Ga", 0.9995, 0.4941, 0.6055], ["Ga", 0.1647, 0.8292, 0.604], ["Ga", 0.9986, 0.9958, 0.6062], ["Ga", 0.1631, 0.3259, 0.6066], ["Ga", 0.3316, 0.6628, 0.599], ["Ga", 0.3328, 0.1655, 0.6052], ["Ga", 0.5023, 0.4938, 0.6077], ["Ga", 0.6691, 0.8313, 0.6079], ["Ga", 0.5006, 0.9977, 0.6056], ["Ga", 0.6669, 0.3303, 0.6056], ["Ga", 0.8333, 0.6607, 0.6057], ["Ga", 0.8306, 0.161, 0.6094], ["N", 0.1664, 0.6632, 0.5903], ["N", 0.3343, 0.9975, 0.5919], ["N", 0.1645, 0.1615, 0.5915], ["N", 0.3336, 0.4952, 0.5931], ["N", 0.5017, 0.83, 0.5925], ["N", 0.5001, 0.3304, 0.5913], ["N", 0.6657, 0.6635, 0.5934], ["N", 0.8313, 0.9973, 0.5925], ["N", 0.6677, 0.1627, 0.5927], ["N", 0.8347, 0.4973, 0.5913], ["N", 0.9974, 0.8291, 0.5916], ["N", 0.9967, 0.3254, 0.5929], ["Ga", 0.1651, 0.6662, 0.5485], ["Ga", 0.3339, 0.0004, 0.5498], ["Ga", 0.166, 0.1654, 0.5499], ["Ga", 0.3335, 0.4971, 0.5496], ["Ga", 0.5024, 0.8348, 0.5494], ["Ga", 0.5003, 0.333, 0.5498], ["Ga", 0.6666, 0.6664, 0.5506], ["Ga", 0.8333, 0.0005, 0.5506], ["Ga", 0.668, 0.1669, 0.5504], ["Ga", 0.8334, 0.4999, 0.5497], ["Ga", 0.9989, 0.8331, 0.5497], ["Ga", 0.9987, 0.3312, 0.5505], ["N", 0.0, 0.5, 0.5359], ["N", 0.1667, 0.8333, 0.5359], ["N", 0.0, 0.0, 0.5359], ["N", 0.1667, 0.3333, 0.5359], ["N", 0.3333, 0.6667, 0.5359], ["N", 0.3333, 0.1667, 0.5359], ["N", 0.5, 0.5, 0.5359], ["N", 0.6667, 0.8333, 0.5359], ["N", 0.5, 0.0, 0.5359], ["N", 0.6667, 0.3333, 0.5359], ["N", 0.8333, 0.6667, 0.5359], ["N", 0.8333, 0.1667, 0.5359], ["Ga", 0.0, 0.5, 0.4936], ["Ga", 0.1667, 0.8333, 0.4936], ["Ga", 0.0, 0.0, 0.4936], ["Ga", 0.1667, 0.3333, 0.4936], ["Ga", 0.3333, 0.6667, 0.4936], ["Ga", 0.3333, 0.1667, 0.4936], ["Ga", 0.5, 0.5, 0.4936], ["Ga", 0.6667, 0.8333, 0.4936], ["Ga", 0.5, 0.0, 0.4936], ["Ga", 0.6667, 0.3333, 0.4936], ["Ga", 0.8333, 0.6667, 0.4936], ["Ga", 0.8333, 0.1667, 0.4936], ["N", 0.1667, 0.6667, 0.4798], ["N", 0.3333, 1.0, 0.4798], ["N", 0.1667, 0.1667, 0.4798], ["N", 0.3333, 0.5, 0.4798], ["N", 0.5, 0.8333, 0.4798], ["N", 0.5, 0.3333, 0.4798], ["N", 0.6667, 0.6667, 0.4798], ["N", 0.8333, 1.0, 0.4798], ["N", 0.6667, 0.1667, 0.4798], ["N", 0.8333, 0.5, 0.4798], ["N", 0.0, 0.8333, 0.4798], ["N", 1.0, 0.3333, 0.4798], ["Ga", 0.1667, 0.6667, 0.4375], ["Ga", 0.3333, 1.0, 0.4375], ["Ga", 0.1667, 0.1667, 0.4375], ["Ga", 0.3333, 0.5, 0.4375], ["Ga", 0.5, 0.8333, 0.4375], ["Ga", 0.5, 0.3333, 0.4375], ["Ga", 0.6667, 0.6667, 0.4375], ["Ga", 0.8333, 1.0, 0.4375], ["Ga", 0.6667, 0.1667, 0.4375], ["Ga", 0.8333, 0.5, 0.4375], ["Ga", 0.0, 0.8333, 0.4375], ["Ga", 1.0, 0.3333, 0.4375], ["N", 0.0, 0.5, 0.4237], ["N", 0.1667, 0.8333, 0.4237], ["N", 0.0, 0.0, 0.4237], ["N", 0.1667, 0.3333, 0.4237], ["N", 0.3333, 0.6667, 0.4237], ["N", 0.3333, 0.1667, 0.4237], ["N", 0.5, 0.5, 0.4237], ["N", 0.6667, 0.8333, 0.4237], ["N", 0.5, 0.0, 0.4237], ["N", 0.6667, 0.3333, 0.4237], ["N", 0.8333, 0.6667, 0.4237], ["N", 0.8333, 0.1667, 0.4237], ["Ga", 0.0, 0.5, 0.3815], ["Ga", 0.1667, 0.8333, 0.3815], ["Ga", 0.0, 0.0, 0.3815], ["Ga", 0.1667, 0.3333, 0.3815], ["Ga", 0.3333, 0.6667, 0.3815], ["Ga", 0.3333, 0.1667, 0.3815], ["Ga", 0.5, 0.5, 0.3815], ["Ga", 0.6667, 0.8333, 0.3815], ["Ga", 0.5, 0.0, 0.3815], ["Ga", 0.6667, 0.3333, 0.3815], ["Ga", 0.8333, 0.6667, 0.3815], ["Ga", 0.8333, 0.1667, 0.3815], ["N", 0.1667, 0.6667, 0.3677], ["N", 0.3333, 1.0, 0.3677], ["N", 0.1667, 0.1667, 0.3677], ["N", 0.3333, 0.5, 0.3677], ["N", 0.5, 0.8333, 0.3677], ["N", 0.5, 0.3333, 0.3677], ["N", 0.6667, 0.6667, 0.3677], ["N", 0.8333, 1.0, 0.3677], ["N", 0.6667, 0.1667, 0.3677], ["N", 0.8333, 0.5, 0.3677], ["N", 0.0, 0.8333, 0.3677], ["N", 1.0, 0.3333, 0.3677], ["H", 0.3333, 1.0, 0.3456], ["H", 0.1667, 0.1667, 0.3456], ["H", 0.3333, 0.5, 0.3456], ["H", 0.5, 0.8333, 0.3456], ["H", 0.6667, 0.6667, 0.3456], ["H", 0.6667, 0.1667, 0.3456], ["H", 0.8333, 0.5, 0.3456], ["H", 0.0, 0.8333, 0.3456], ["H", 1.0, 0.3333, 0.3456], ["Ga", 0.9996, 0.506, 0.0023], ["Ga", 0.1682, 0.8401, 0.9998], ["Ga", 0.0027, 0.006, 0.9988], ["Ga", 0.1684, 0.3375, 0.0019], ["Ga", 0.3349, 0.671, 0.9989], ["Ga", 0.3344, 0.1701, 1.0], ["Ga", 0.4999, 0.5036, 0.9999], ["Ga", 0.6688, 0.8371, 0.0004], ["Ga", 0.5001, 0.0034, 0.998], ["Ga", 0.6685, 0.3364, 0.998], ["Ga", 0.832, 0.671, 0.0009], ["Ga", 0.8305, 0.1674, 0.0006], ["N", 0.1688, 0.6725, 0.0137], ["N", 0.336, 0.0041, 0.0134], ["N", 0.1694, 0.171, 0.0142], ["N", 0.3336, 0.5055, 0.0139], ["N", 0.5009, 0.8379, 0.0129], ["N", 0.5016, 0.3363, 0.0129], ["N", 0.6659, 0.6707, 0.0148], ["N", 0.8352, 0.0036, 0.0139], ["N", 0.6643, 0.1677, 0.0134], ["N", 0.8324, 0.5034, 0.0143], ["N", 0.0017, 0.8386, 0.0133], ["N", 0.9988, 0.3365, 0.0139], ["Ga", 0.1676, 0.6679, 0.0559], ["Ga", 0.3343, 0.0007, 0.0556], ["Ga", 0.167, 0.1667, 0.0561], ["Ga", 0.3339, 0.5014, 0.056], ["Ga", 0.5002, 0.8343, 0.0554], ["Ga", 0.5006, 0.3338, 0.0553], ["Ga", 0.6665, 0.6672, 0.0562], ["Ga", 0.8338, 0.0003, 0.0559], ["Ga", 0.6657, 0.1666, 0.0555], ["Ga", 0.8323, 0.5, 0.0561], ["Ga", 0.0003, 0.8342, 0.0556], ["Ga", 0.9995, 0.3334, 0.0562], ["N", 0.0, 0.5, 0.0699], ["N", 0.1667, 0.8333, 0.0699], ["N", 0.0, 0.0, 0.0699], ["N", 0.1667, 0.3333, 0.0699], ["N", 0.3333, 0.6667, 0.0699], ["N", 0.3333, 0.1667, 0.0699], ["N", 0.5, 0.5, 0.0699], ["N", 0.6667, 0.8333, 0.0699], ["N", 0.5, 0.0, 0.0699], ["N", 0.6667, 0.3333, 0.0699], ["N", 0.8333, 0.6667, 0.0699], ["N", 0.8333, 0.1667, 0.0699], ["Ga", 0.0, 0.5, 0.1121], ["Ga", 0.1667, 0.8333, 0.1121], ["Ga", 0.0, 0.0, 0.1121], ["Ga", 0.1667, 0.3333, 0.1121], ["Ga", 0.3333, 0.6667, 0.1121], ["Ga", 0.3333, 0.1667, 0.1121], ["Ga", 0.5, 0.5, 0.1121], ["Ga", 0.6667, 0.8333, 0.1121], ["Ga", 0.5, 0.0, 0.1121], ["Ga", 0.6667, 0.3333, 0.1121], ["Ga", 0.8333, 0.6667, 0.1121], ["Ga", 0.8333, 0.1667, 0.1121], ["N", 0.1667, 0.6667, 0.126], ["N", 0.3333, 1.0, 0.126], ["N", 0.1667, 0.1667, 0.126], ["N", 0.3333, 0.5, 0.126], ["N", 0.5, 0.8333, 0.126], ["N", 0.5, 0.3333, 0.126], ["N", 0.6667, 0.6667, 0.126], ["N", 0.8333, 1.0, 0.126], ["N", 0.6667, 0.1667, 0.126], ["N", 0.8333, 0.5, 0.126], ["N", 0.0, 0.8333, 0.126], ["N", 1.0, 0.3333, 0.126], ["Ga", 0.1667, 0.6667, 0.1682], ["Ga", 0.3333, 1.0, 0.1682], ["Ga", 0.1667, 0.1667, 0.1682], ["Ga", 0.3333, 0.5, 0.1682], ["Ga", 0.5, 0.8333, 0.1682], ["Ga", 0.5, 0.3333, 0.1682], ["Ga", 0.6667, 0.6667, 0.1682], ["Ga", 0.8333, 1.0, 0.1682], ["Ga", 0.6667, 0.1667, 0.1682], ["Ga", 0.8333, 0.5, 0.1682], ["Ga", 0.0, 0.8333, 0.1682], ["Ga", 1.0, 0.3333, 0.1682], ["N", 0.0, 0.5, 0.182], ["N", 0.1667, 0.8333, 0.182], ["N", 0.0, 0.0, 0.182], ["N", 0.1667, 0.3333, 0.182], ["N", 0.3333, 0.6667, 0.182], ["N", 0.3333, 0.1667, 0.182], ["N", 0.5, 0.5, 0.182], ["N", 0.6667, 0.8333, 0.182], ["N", 0.5, 0.0, 0.182], ["N", 0.6667, 0.3333, 0.182], ["N", 0.8333, 0.6667, 0.182], ["N", 0.8333, 0.1667, 0.182], ["Ga", 0.0, 0.5, 0.2243], ["Ga", 0.1667, 0.8333, 0.2243], ["Ga", 0.0, 0.0, 0.2243], ["Ga", 0.1667, 0.3333, 0.2243], ["Ga", 0.3333, 0.6667, 0.2243], ["Ga", 0.3333, 0.1667, 0.2243], ["Ga", 0.5, 0.5, 0.2243], ["Ga", 0.6667, 0.8333, 0.2243], ["Ga", 0.5, 0.0, 0.2243], ["Ga", 0.6667, 0.3333, 0.2243], ["Ga", 0.8333, 0.6667, 0.2243], ["Ga", 0.8333, 0.1667, 0.2243], ["N", 0.1667, 0.6667, 0.2381], ["N", 0.3333, 1.0, 0.2381], ["N", 0.1667, 0.1667, 0.2381], ["N", 0.3333, 0.5, 0.2381], ["N", 0.5, 0.8333, 0.2381], ["N", 0.5, 0.3333, 0.2381], ["N", 0.6667, 0.6667, 0.2381], ["N", 0.8333, 1.0, 0.2381], ["N", 0.6667, 0.1667, 0.2381], ["N", 0.8333, 0.5, 0.2381], ["N", 0.0, 0.8333, 0.2381], ["N", 1.0, 0.3333, 0.2381], ["H", 0.3333, 1.0, 0.2601], ["H", 0.1667, 0.1667, 0.2601], ["H", 0.3333, 0.5, 0.2601], ["H", 0.5, 0.8333, 0.2601], ["H", 0.6667, 0.6667, 0.2601], ["H", 0.6667, 0.1667, 0.2601], ["H", 0.8333, 0.5, 0.2601], ["H", 0.0, 0.8333, 0.2601], ["H", 1.0, 0.3333, 0.2601], ["Mg", 0.9992, 0.15, 0.6688], ["O", 0.3788, 0.1277, 0.8026], ["O", 0.0165, 0.8342, 0.863], ["O", 0.6417, 0.2732, 0.8106], ["Mg", 0.7096, 0.1763, 0.7766], ["O", 0.2021, 0.4295, 0.8039], ["O", 0.5213, 0.7023, 0.9105], ["O", 0.8314, 0.1734, 0.9604], ["O", 0.8568, 0.5268, 0.8588], ["O", 0.5049, 0.1664, 0.9099], ["Mg", 0.8233, 0.5122, 0.941], ["Hf", 0.1365, 0.8496, 0.7233], ["O", 0.4413, 0.9374, 0.8332], ["O", 0.745, 0.9765, 0.8469], ["Hf", 0.6549, 0.6633, 0.9383], ["O", 0.3132, 0.0371, 0.8605], ["Hf", 0.0207, 0.657, 0.6673], ["O", 0.9752, 0.9818, 0.6456], ["Hf", 0.5325, 0.654, 0.7151], ["O", 0.674, 0.8429, 0.96], ["O", 0.3293, 0.1597, 0.6447], ["O", 0.6869, 0.5286, 0.9113], ["O", 0.1143, 0.0844, 0.8189], ["Hf", 0.2266, 0.3407, 0.7336], ["O", 0.8698, 0.2083, 0.8039], ["Hf", 0.1794, 0.1925, 0.9352], ["O", 0.3422, 0.2429, 0.7544], ["O", 0.0757, 0.1735, 0.7628], ["O", 0.7878, 0.6215, 0.7898], ["O", 0.0025, 0.1889, 0.9155], ["Hf", 0.3728, 0.5854, 0.789], ["O", 0.676, 0.7989, 0.7459], ["Hf", 0.9779, 0.6611, 0.7897], ["O", 0.8581, 0.5024, 0.6938], ["Mg", 0.0302, 0.3597, 0.7811], ["Hf", 0.461, 0.1457, 0.7213], ["O", 0.3068, 0.841, 0.9089], ["O", 0.8472, 0.9827, 0.6982], ["O", 0.4061, 0.5393, 0.7503], ["Hf", 0.5219, 0.5183, 0.8431], ["O", 0.6797, 0.345, 0.6441], ["O", 0.5326, 0.8196, 0.701], ["O", 0.6969, 0.1921, 0.86], ["Hf", 0.172, 0.6877, 0.937], ["O", 0.9851, 0.3485, 0.8569], ["O", 0.1649, 0.8237, 0.6432], ["Mg", 0.5916, 0.9051, 0.8183], ["O", 0.6912, 0.3373, 0.9592], ["O", 0.314, 0.9815, 0.7524], ["O", 0.4955, 0.9834, 0.646], ["Hf", 0.5151, 0.3088, 0.7841], ["O", 0.6899, 0.6796, 0.8595], ["Hf", 0.3281, 0.3156, 0.6693], ["O", 0.332, 0.6946, 0.959], ["O", 0.9922, 0.1055, 0.8635], ["Mg", 0.8448, 0.9947, 0.9374], ["O", 0.4985, 0.0074, 0.9566], ["Mg", 0.6762, 0.8345, 0.8827], ["Mg", 0.5105, 0.346, 0.904], ["Hf", 0.1818, 0.0663, 0.7789], ["O", 0.0435, 0.936, 0.748], ["O", 0.4783, 0.4537, 0.8019], ["O", 0.3657, 0.4702, 0.6995], ["O", 0.8118, 0.6615, 0.9619], ["Mg", 0.1815, 0.4737, 0.8431], ["O", 0.8458, 0.9355, 0.7892], ["Hf", 0.0015, 0.5104, 0.881], ["O", 0.1862, 0.8494, 0.9596], ["O", 0.1577, 0.2154, 0.6993], ["O", 0.8183, 0.1358, 0.6499], ["O", 0.58, 0.0722, 0.706], ["Hf", 0.6421, 0.9892, 0.6719], ["O", 0.316, 0.1532, 0.9596], ["Hf", 0.9207, 0.0747, 0.8206], ["O", 0.6797, 0.644, 0.693], ["Mg", 0.5124, 0.8437, 0.9373], ["O", 0.4985, 0.4669, 0.6471], ["O", 0.0966, 0.4143, 0.7401], ["O", 0.03, 0.5181, 0.6434], ["Mg", 0.3412, 0.5242, 0.9039], ["O", 0.027, 0.6703, 0.7491], ["O", 0.6051, 0.2558, 0.753], ["Hf", 0.1313, 0.0316, 0.8645], ["O", 0.5137, 0.3437, 0.8589], ["Hf", 0.8456, 0.682, 0.8832], ["O", 0.8143, 0.819, 0.9091], ["O", 0.9608, 0.4809, 0.7984], ["Hf", 0.8446, 0.1579, 0.8806], ["O", 0.1683, 0.3042, 0.6456], ["O", 0.0058, 0.5155, 0.9612], ["O", 0.7068, 0.0107, 0.9083], ["Hf", 0.5149, 0.1635, 0.8466], ["O", 0.9823, 0.638, 0.9116], ["O", 0.555, 0.9772, 0.7793], ["Mg", 0.7082, 0.7377, 0.7852], ["O", 0.3335, 0.346, 0.912], ["O", 0.5484, 0.7104, 0.8115], ["Hf", 0.8398, 0.8288, 0.6722], ["Hf", 0.8866, 0.9991, 0.7449], ["O", 0.6724, 0.84, 0.6483], ["O", 0.5016, 0.3096, 0.6951], ["Hf", 0.34, 0.0215, 0.9308], ["Mg", 0.2849, 0.8407, 0.8646], ["O", 0.5019, 0.5228, 0.9612], ["Mg", 0.666, 0.1779, 0.9354], ["O", 0.8588, 0.3253, 0.9091], ["O", 0.1854, 0.0474, 0.9083], ["O", 0.8353, 0.6565, 0.6467], ["Mg", 0.0162, 0.5241, 0.7233], ["O", 0.1444, 0.8626, 0.798], ["O", 0.1586, 0.3367, 0.9617], ["O", 0.3049, 0.7184, 0.7849], ["O", 0.3598, 0.5126, 0.8601], ["O", 0.1486, 0.6933, 0.7002], ["Hf", 0.6796, 0.4628, 0.6743], ["Hf", 0.9966, 0.3379, 0.9408], ["Mg", 0.8325, 0.3538, 0.8296], ["O", 0.0123, 0.0348, 0.9601], ["O", 0.1493, 0.5098, 0.9134], ["O", 0.1708, 0.6382, 0.8583], ["O", 0.7927, 0.1059, 0.7468], ["Mg", 0.3228, 0.9902, 0.659], ["Hf", 0.3511, 0.9117, 0.792], ["O", 0.2903, 0.0073, 0.6988], ["Mg", 0.6003, 0.9461, 0.7383], ["O", 0.9907, 0.8129, 0.6927]]}, "definitions": "The barrier for holes is the channel's valence edge less the insulator's, and that for electrons is the insulator's conduction edge less the channel's. By our own rule, the glass's valence edge passes over one filled level for every 20 anions, which in oxides usually puts it 0.2 to 0.7 eV under the highest, and with nitrogen can put it further. Its conduction edge passes over up to as many empty levels that are spread over fewer than ten atoms.", "run_times": ["r²SCAN and HSE06 on the channel's crystal (4 atoms): 11 s on 16 vCPUs (Intel Xeon).", "melt, quench and vibrations of the glass with PET-MAD, 6 runs (104 atoms): 1,534 to 2,556 s each on 4 vCPUs (AMD EPYC).", "r²SCAN relaxation of the glass in the DFT code, 6 runs (104 atoms): 89 to 651 s each on 16 vCPUs (AMD EPYC, Intel Xeon).", "levels of the glass in the DFT code, once with HSE06 and twice with dielectric-dependent PBE0, 6 runs (104 atoms): 507 to 1,567 s each on 16 vCPUs (AMD EPYC, Intel Xeon).", "melt and quench of the insulator on the channel with PET-MAD, 10 runs (294 atoms): 1,139 to 3,382 s each on 16 vCPUs (AMD EPYC).", "r²SCAN relaxation of the stack in the DFT code, 10 runs (384 atoms): 464 to 946 s each on 16 vCPUs (AMD EPYC, Intel Xeon)."]}